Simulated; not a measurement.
{"fragment": "SiCl3", "formula": "SiCl3", "face": "δ-Ni₂Si(100)", "about": "Part of a network of reactions for the thermal atomic layer deposition of Ni2Si on itself. The slab was cut from the crystal at rev-vdW-DF2's lattice (a = 5.016, b = 3.715, c = 7.040 Å), and is 6.9 Å thick, with its lowest 44% of atoms held and Ni outermost. In rev-vdW-DF2 it had the lowest surface energy, by only 1 to 3%, of 57 endings of 9 low-index faces that aren't polar, each in its smallest cell, at chemical potentials midway between those of the film's equilibria with its two neighbouring solids. In rev-vdW-DF2's tests of this slab with Cl, CO and an adatom, a finer k-mesh than the energies' moved an energy of adsorption by up to 0.007 eV (0.5%), a wider cell (where the site was the same) by 0.009 eV (0.7%), and more held layers by 0.07 eV (5.0%), where the percentages are of those energies' mean size. The film is taken to be this form of the crystal, though it may grow in another, or be amorphous.", "method": "Plane-wave PAW DFT. rev-vdW-DF2 made the structures and vibrations, from starts that learned potentials proposed, and r²SCAN+rVV10, optB88-vdW and RPBE are single points on those structures. optB88-vdW is close kin to rev-vdW-DF2, so their agreement shows little, and RPBE has no dispersion, so it binds large fragments too weakly. A star marks what is adsorbed. Each fragment is alone in its cell on a clean face, where a film that grows is crowded and rough. Energies are electronic, with no zero-point energy unless they say so. The slab is Ni48Si24, with its lowest 32 atoms held, in a cell of 1.05 nm² by 22.5 Å, with a dipole correction. Its k-mesh is 2×2 shifted for structures and 3×3 for energies, which are extrapolated from a Gaussian smearing of 0.2 eV. Each energy had a search for lower electronic states. rev-vdW-DF2's also tested for a magnet, and the other methods have spin only where it found one. Free molecules and solids were relaxed in rev-vdW-DF2 too, in cells and meshes of their own, and each method has one cutoff for them and the slab. Atoms count as bonded within 1.22 times the sum of their covalent radii plus 0.1 Å, and hollows of different stacking aren't told apart. Wavenumbers are with the slab held still, so by the reduced mass the stretch of a bond to one of its atoms is too low, by up to about half where that atom is much the lighter.", "search": "The learned potential PET-MAD relaxed 112 starts, which were made by docking it at random sites. It then tried 64 changes to the lowest. Another learned potential relaxed 144 more starts. DFT relaxed 5 of the proposed structures.", "known_errors": ["Against 9 binding energies of H, O and small molecules on Ru, Rh and Ir, derived from measurements, the mean absolute error was 0.33 eV (29% of the mean size) in rev-vdW-DF2, 0.49 (43%) in r²SCAN+rVV10, 0.33 (29%) in optB88-vdW and 0.29 (25%) in RPBE. In rev-vdW-DF2, all of them were too strong. RPBE's error is mostly that of NH₃ and two alkanes, which it binds too weakly or not at all. In rev-vdW-DF2, 7 differences between them of over 0.2 eV (0.61 on average) were 25% off, and 100% had the right sign. So rev-vdW-DF2 missed our pass mark (0.2 eV and 25%, with differences under 50% off and 85% right in sign). Trends between faces are barely tested. No measured case had a halogen, a precursor or a large ligand, or was on Mo or a compound.", "A random 75 early fragments were searched again, about three times as hard and from another seed. In rev-vdW-DF2 that found a state over 0.1 eV lower (3% of a mean formation energy) in 6 of them, by at most 0.8 eV. The larger ones among them had had about 50 to 65 starts on PET-MAD, where later ones have 112."], "first_starts_that_became_something_else_on_PET-MAD": {"SiCl2* + Cl*": 9, "SiCl* + 2 Cl*": 2}, "formation_energy_eV": {"reaction": "3 HCl(g) + SiH4(g) → SiCl3* + 3.5 H2(g)", "rev-vdW-DF2": -3.96, "r²SCAN+rVV10": -4.23, "optB88-vdW": -4.04, "RPBE": -2.81, "range": "1.42 eV, 38% of their mean size (0.27 eV without RPBE)", "signs": "agree"}, "in_rev-vdW-DF2": {"bonded": "Si to 2 Ni; Cl to 1 Ni", "bonds_to_the_slab_Å": {"Si2–Ni(s)": [2.19, 2.83], "Cl4–Ni(s)": [2.31]}, "own_bonds_Å": {"Cl1–Si2": 2.08, "Si2–Cl3": 2.08, "Si2–Cl4": 2.19}, "bader_charge_e": -0.11, "bader_charges_e": {"Cl1": -0.73, "Si2": 2.01, "Cl3": -0.73, "Cl4": -0.66}, "work_function_eV": {"clean": 4.95, "with_it": 5.33}, "d_band_centre_of_the_bonded_atoms_when_clean_eV": -1.48, "largest_move_of_a_slab_atom_Å": 0.17, "wavenumbers_cm-1": "24 37 38 101 106 165 166 193 263 383 491 513", "poses_and_their_eV_above_it_on_the_structures_mesh": [["Si to 2 Ni; Cl to 1 Ni", 0.0], ["Cl to 1 Ni (×2); Si to 2 Ni and 1 Si", 0.02], ["Cl to 1 Ni (×2); Si to 3 Ni", 0.03], ["Cl to 1 Ni (×2); Si to 2 Ni", 0.05]], "structure_Å": "Cl1 0.00 0.00 2.66; Si2 -1.73 0.59 1.67; Cl3 -2.41 2.29 2.66; Cl4 -3.16 -0.92 2.39; Ni(s) -1.62 0.71 -0.51; Ni(s) -3.35 -1.12 0.10"}, "run_times": ["a search for a fragment's poses with the learned potential PET-MAD (76 atoms): 375 s on 16 vCPUs (Intel Xeon).", "relaxations with a learned potential, and not DFT (76 atoms): 11 s on one shared H100.", "rev-vdW-DF2 relaxation of a slab, 6 runs (72 to 76 atoms): 23 to 107 s each on 16 vCPUs (AMD EPYC).", "rev-vdW-DF2 single point on a slab, with a search for lower electronic states, 4 runs (72 to 76 atoms): 21 to 354 s each on 16 vCPUs (AMD EPYC).", "r²SCAN+rVV10 single point on a slab, with a search for lower electronic states, 2 runs (72 to 76 atoms): 89 to 179 s each on 16 vCPUs (AMD EPYC).", "optB88-vdW single point on a slab, with a search for lower electronic states, 2 runs (72 to 76 atoms): 32 to 75 s each on 16 vCPUs (AMD EPYC).", "RPBE single point on a slab, with a search for lower electronic states, 2 runs (72 to 76 atoms): 26 to 52 s each on 16 vCPUs (AMD EPYC).", "rev-vdW-DF2 force constants of an adsorbate by finite differences in the DFT code (76 atoms): 453 s on 16 vCPUs (AMD EPYC)."]}